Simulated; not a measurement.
{"formula": "Ba3Bi2", "space_group": "I-42d", "property": "electric field gradients and quadrupole couplings", "method": {"name": "r²SCAN+rVV10", "program": "dft", "known_error": "In our tests on 74 crystals, 83 quadrupole couplings of various elements lay typically 10% from the measured ones, and within 25% four times in five, though small ones can be far off."}, "notes": ["The gradients are for atoms at rest. Vzz is the tensor's principal value of largest size. A coupling is the size of eQVzz/h, for the isotope's tabulated quadrupole moment Q (Stone, IAEA, INDC(NDS)-0833, 2021, and for Bi arXiv:2503.19488). A site's number counts its element's sites in the structure's order. The gradients are calculated with harder PAW data than usual, which can change the gradients at elements other than Bi by about a tenth.", "Spin–orbit coupling is left out, which can move the gradients at and beside Bi. In our tests it moved some heavy elements' by next to nothing, and Bi's in Bi₂Se₃ by over half.", "The remaining notes are on the crystal's structure and ground state.", "The ground state's band edges weren't searched for again with spin–orbit coupling, so its gap with that may be too wide. The ground state's two gaps alone don't show whether spin–orbit coupling has inverted the bands.", "Without spin–orbit coupling, the gap in r²SCAN+rVV10 of a compound of Pb, Bi or Po can be far wider than the real one, as it is in PbTe and Bi₂Te₃."], "caution": "Some of these results are doubtful; see the notes after them.", "structure": {"cell": {"a": 10.65, "c": 31.948}, "sites": [["Ba", "16e", 0.0685, 0.1814, 0.0663], ["Ba", "16e", 0.0727, 0.1868, 0.3921], ["Ba", "16e", 0.0833, 0.1592, 0.7326], ["Bi", "8c", 0, 0, 0.1654], ["Bi", "8d", 0.3795, 0.25, 0.125], ["Bi", "16e", 0.1405, 0.243, 0.2885]], "relaxed_in": "r²SCAN+rVV10", "starting_structure": "a guess, made by putting other elements into another crystal's structure, and relaxing or resizing it with learned potentials"}, "values": {"sites": {"Ba1": {"Vzz_1e21_V_per_m2": -4.57, "asymmetry": 0.63, "isotope": "137Ba", "quadrupole_coupling_size_MHz": 26.1, "highest_NQR_line_MHz": 13.9}, "Ba2": {"Vzz_1e21_V_per_m2": 9.69, "asymmetry": 0.35, "isotope": "137Ba", "quadrupole_coupling_size_MHz": 55.3, "highest_NQR_line_MHz": 28.2}, "Ba3": {"Vzz_1e21_V_per_m2": 12.3, "asymmetry": 0.72, "isotope": "137Ba", "quadrupole_coupling_size_MHz": 70.2, "highest_NQR_line_MHz": 38.0}, "Bi1": {"Vzz_1e21_V_per_m2": 14.5, "asymmetry": 0.06, "Vzz_axis": "along c", "isotope": "209Bi", "quadrupole_coupling_size_MHz": 148, "highest_NQR_line_MHz": 24.6}, "Bi2": {"Vzz_1e21_V_per_m2": -15.6, "asymmetry": 0.93, "Vzz_axis": "at 42° to its shortest bond (to Ba)", "isotope": "209Bi", "quadrupole_coupling_size_MHz": 160, "highest_NQR_line_MHz": 24.6}, "Bi3": {"Vzz_1e21_V_per_m2": 20.0, "asymmetry": 0.55, "Vzz_axis": "at 75° to its shortest bond (to Ba)", "isotope": "209Bi", "quadrupole_coupling_size_MHz": 204, "highest_NQR_line_MHz": 33.2}}}, "ground_state": {"method": "r²SCAN+rVV10", "program": "dft", "energy_above_hull_meV_per_atom": 0, "magnetic_order": "none"}, "notes_on_the_results": {"notes": ["By Löwdin's projections, Bi1's p orbital along the axis of Vzz holds 1.29 electrons, and the two across it 1.32 each on average; Bi2's p orbital along the axis of Vzz holds 1.34 electrons, and the two across it 1.32 each on average; Bi3's p orbital along the axis of Vzz holds 1.30 electrons, and the two across it 1.31 each on average. These counts move charge from anions to cations, so they compare only between sites with like neighbours, and to about 0.03 electron. In our tests an imbalance of under 0.2 electron followed the gradient poorly.", "Where the asymmetry is near 1, Vzz's sign and axis say little."]}, "run_times": {"this_property": ["r²SCAN+rVV10 single point with electric field gradients (40 atoms, 32 k-points, 800 eV cutoff): 5.1 min on 16 vCPUs (AMD EPYC).", "r²SCAN+rVV10 single point (40 atoms, 32 k-points): 79 s on 16 vCPUs (AMD EPYC).", "Together these used 1.7 vCPU-hours."]}}